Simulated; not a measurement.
{"formula": "KClO3", "space_group": "Pnma", "property": "relaxed structure and formation energy", "method": {"name": "r²SCAN", "program": "dft", "known_error": "On oxides and halides in our tests, it missed measured formation enthalpies by 0.07 eV per atom and volumes by 1% on average. Its competing phases and elements may have used any of our builds. Put on one zero, their energies agreed within 0.13 meV per atom in nine of ten, but about one magnetic run in fifty ended in another state."}, "notes": ["A learned potential took the relaxation's first steps, and DFT finished it. No distortion of lower symmetry was looked for, except any that an order of spins or orbitals brings, so the crystal may be unstable against one.", "The hull is built from a list of measured and predicted phases of these elements, in the same method. Most of those were relaxed by a learned potential and then loosely by DFT, which in a few left the potential's cell as it was.", "A label such as O1 counts that element's sites, in the structure's order.", "The formation energy is relative to bcc K, Cl₂ molecules and O₂ molecules.", "The gap in r²SCAN is typically 20 to 30% too narrow, by our tests."], "values": {"formation_energy_eV_per_atom": -0.807, "energy_above_hull_meV_per_atom": 105, "cohesive_energy_eV_per_atom": 2.94, "band_gap_eV": 6.09, "gap_is_direct": false, "least_direct_gap_eV": 6.1, "density_g_per_cm3": 2.39, "volume_Å3_per_atom": 17.04, "magnetic_order": "none", "dimensions_of_bonding": 3, "is_polar": false, "nearest_neighbours_Å": {"Cl–O": 1.49, "K–O": 2.81}, "neighbours": {"K": "9 O at 2.81 to 3.08 Å", "Cl": "3 O at 1.49 Å", "O1": "1 Cl at 1.49 Å and 3 K (1 at 2.81 and 2 at 3.08 Å)", "O2": "1 Cl at 1.49 Å and 3 K (1 at 2.81, 1 at 2.83 and 1 at 2.92 Å)"}, "lowest_mixture_of_other_formulas": [{"formula": "O2", "space_group": "C2/m", "share_of_atoms": 0.6, "formation_energy_eV_per_atom": -0.028, "structure_is_from": "the Materials Project"}, {"formula": "KCl", "space_group": "Fm-3m", "share_of_atoms": 0.4, "formation_energy_eV_per_atom": -2.238, "structure_is_from": "the Materials Project"}], "energy_above_that_mixture_meV_per_atom": 105}, "measured": ["The measured melting point is about 629 K, by differential scanning calorimetry (Ravanbod et al., Central European Journal of Energetic Materials, 2016).", "Measured on KClO3 (P21/m): band gap 8.0 eV (reflection and photoemission yield spectra).", "Measured on KClO3 (monoclinic, P21/m): density 2.32 g/cm³ (specific gravity).", "Measured on KClO3 (P21/m): density 2320 kg/m³ (298 K).", "Measured on KClO3 (monoclinic, P21/m): formation enthalpy -93.5 kcal/mol, or -0.8109 eV/atom (298 K).", "Measured on KClO3 (P21/m): formation enthalpy -397.73 kJ/mol (298.15 K).", "Measured on KClO3 (monoclinic, P21/m): formation enthalpy -93.5 kcal/mol (298 K).", "Measured: volume 17.35 Å³/atom (296 K, diffraction)."], "structure": {"cell": {"a": 13.143, "b": 5.571, "c": 4.654}, "sites": [["K", "4c", 0.1447, 0.25, 0.0177], ["Cl", "4c", 0.4129, 0.25, 0.9738], ["O", "4c", 0.4409, 0.25, 0.6631], ["O", "8d", 0.1527, 0.5351, 0.5212]], "relaxed_in": "r²SCAN", "before_relaxation": {"source": "a calculated one from the Materials Project", "space_group": "Pnma", "cell": {"a": 13.665, "b": 5.72, "c": 4.737}, "sites": [["K", "4c", 0.1466, 0.25, 0.0036], ["Cl", "4c", 0.413, 0.25, 0.9657], ["O", "4c", 0.4446, 0.25, 0.6614], ["O", "8d", 0.1512, 0.5383, 0.5066]]}}, "notes_on_the_results": {"notes": ["Another structure of this formula, a measured one (COD 2106873) in space group P2_1/m, is level with the crystal, and has nearly the same volume.", "No moments survive from a start with parallel spins.", "The band gap is indirect, from a point near k = (0, 0.45, 0.48) to a point near k = (0.01, 0.31, 0.46). At their nearest, the two edges' k-points lie 0.16 Å⁻¹ apart. The least direct gap lies at a point near k = (0.05, 0.34, 0.46). Here k is in the reciprocal axes of the conventional cell."]}, "run_times": {"relaxation_and_ground_state": ["r²SCAN single point, 2 runs (20 atoms): 18 s (24 k-points, spin-polarised) and 21 s (120 k-points) on 4 vCPUs (AMD EPYC).", "r²SCAN relaxation (20 atoms, 24 k-points, 8 steps): 35 s on 4 vCPUs (AMD EPYC).", "r²SCAN single point with band energies, 3 runs (20 atoms, 24 k-points): from 6 s (bands at 40 k-points) to 12 s (bands at 73 k-points) on 16 vCPUs (AMD EPYC), summing to 25 s.", "r²SCAN single point with band energies (20 atoms, 24 k-points, bands at 4 k-points): 10 s on 4 vCPUs (AMD EPYC).", "Together these used 12 vCPU-minutes."]}}